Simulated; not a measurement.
{"formula": "La6IrTe2", "space_group": "P-62m", "property": "magnetic ground state among collinear orders", "method": {"name": "r²SCAN+rVV10", "program": "dft", "known_error": "On metals with no moment on V to Ni or in an f shell in our tests, it told rightly whether a magnet has a net moment or is an antiferromagnet in 4 of 7, gave moments to 7 of 18 that have no magnetic order, and made weak magnets' moments several times too large. Its competing phases and elements may have used any of our builds. Put on one zero, their energies agreed within 0.13 meV per atom in nine of ten, but about one magnetic run in fifty ended in another state."}, "notes": ["The moments are spins alone, and a site's is that within a sphere whose radius is about 0.4 of its atom's shortest bond.", "A label such as La1 counts that element's sites, in the structure's order.", "The values with spin–orbit coupling rest on a further run, with no atom moved and the spins started along c. All the others leave it out."], "caution": "Some of these results are doubtful; see the notes after them.", "structure": {"cell": {"a": 8.809, "c": 4.073}, "sites": [["La", "3f", 0.4118, 0, 0], ["La", "3g", 0.7597, 0, 0.5], ["Ir", "1a", 0, 0, 0], ["Te", "2d", "1/3", "2/3", 0.5]], "relaxed_in": "r²SCAN+rVV10", "starting_structure": "a calculated one from the Alexandria database"}, "values": {"magnetic_order": "ferromagnetic", "kind_of_order_is_decided_in_this_method": false, "net_moment_μB_per_formula_unit": 0.45, "magnetisation_T": 0.019, "site_moments_μB": {"La1": [0.1, -0.1], "La2": [0.11, -0.02]}, "spin_polarisation_at_fermi_level_percent": -10, "with_spin_orbit": {"net_spin_moment_μB_per_formula_unit": 0.06}, "without_it_on_the_same_k_points": {"net_spin_moment_μB_per_formula_unit": 0.59}, "list_of_orders": [{"order": "weak moments", "energy_meV_per_magnetic_atom": -7.9}, {"order": "parallel spins", "energy_meV_per_magnetic_atom": -6.3}, {"order": "no moments", "energy_meV_per_magnetic_atom": 0}]}, "ground_state": {"method": "r²SCAN+rVV10", "program": "dft", "energy_above_hull_meV_per_atom": 12}, "notes_on_the_results": {"notes": ["By their coarse meshes of k-points, the list's energies can be several meV off.", "The polarisation is averaged over about 0.1 eV, and is negative since it favours the minority spin.", "The magnetic order is undecided, since the lowest states are too close to rank with confidence. One of them has a net moment of 0.8 μB per formula unit, and the values are for another. The pairs that Te bridges at over 140° are La–Te–La at 6.41 Å (143°), all parallel. DFT often gives a metal weak moments that the real one lacks, so this one's may not be real.", "This is the lowest state found from eight collinear starts. The list's distances and energies, per magnetic atom, are from rougher runs with fewer k-points, on the structure relaxed from parallel spins. With the two compared states relaxed and with the full k-points, the best other state, which has no moments, lies 7.0 meV per magnetic atom higher. The atoms that count as magnetic here are 2/3 of the La.", "In its magnetic order, a distortion shifts atoms by up to 0.01 Å, which is averaged out in the structure that is given."]}}